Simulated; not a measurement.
{"formula": "MgZnSn2As4", "space_group": "I-4", "property": "refractive index and optical absorption", "method": {"name": "r²SCAN+rVV10 by independent particles, moved to HSE06's gap, without excitons, local fields, phonons or spin–orbit coupling", "program": "dft", "known_error": "In our tests on 54 crystals with direct gaps over 1.2 eV, it missed the refractive index measured below the gap by 3% on average, while Abbe numbers were about a quarter too high, and absorption near the edge was often only half the measured."}, "caution": "Some of these results are doubtful; see the notes after them.", "values": {"refractive_index_at_long_wavelengths": 3.31, "electronic_permittivity": 11.0, "refractive_index_at_589_nm": 4.06, "refractive_index_at_589_nm_by_polarisation": {"across c": 4.05, "along c": 4.08}, "birefringence_at_long_wavelengths": 0.005, "birefringence_at_589_nm": 0.036, "abbe_number": null, "onset_of_direct_absorption_at_1_per_μm_eV": 1.05, "onset_above_band_gap_eV": 0.07, "onset_of_direct_absorption_at_10_per_μm_eV": 2.09, "direct_absorption_at_589_nm_per_μm": 10, "efficiency_of_an_ideal_solar_cell_0.5_μm_thick_by_direct_absorption_percent": 28.5}, "structure": {"cell": {"a": 5.942, "c": 11.85}, "sites": [["Mg", "2a", 0, 0, 0], ["Zn", "2c", 0, 0.5, 0.25], ["Sn", "2b", 0, 0, 0.5], ["Sn", "2d", 0, 0.5, 0.75], ["As", "8g", 0.2375, 0.2592, 0.1288]], "relaxed_in": "r²SCAN+rVV10", "starting_structure": "a calculated one from the Open Quantum Materials Database"}, "ground_state": {"method": "r²SCAN+rVV10", "program": "dft", "energy_above_hull_meV_per_atom": 8, "magnetic_order": "none"}, "notes_on_the_results": {"notes": ["Every transition is moved up by 0.34 eV, which makes the least direct gap 0.98 eV, as in HSE06. That is also its band gap.", "The transition across r²SCAN+rVV10's least direct gap, at Γ, is allowed: its Kane energy 2|p|²/m is 4.0 eV, as a mean over polarisations (0.00 across c and 12 along c). Another strong transition lies only 0.04 eV higher, and isn't counted.", "The polarisations' onsets lie close together: their spread, from where one reaches 1 per μm to where all do, is 0.04 eV.", "Up to 8 eV, the mean ε₂, smoothed, has peaks of 11 at 2.5 eV and 16 at 4.6 eV.", "Light of 589 nm lies above the direct gap, so the index there is the real part of a complex one, which we haven't tested and which can change fast with the wavelength. The mean index doesn't rise from 656 nm to 486, where it is 3.84 and 3.83, so it has no Abbe number.", "Sunlight (AM1.5G) offers 49.6 mA/cm² above the band gap of 0.98 eV, of which a film 500 nm thick on a mirror, with no reflection at its front, absorbs 45.3. With only the radiative loss of a perfect absorber with that gap, a film's efficiency would be 28.5%.", "Spin–orbit coupling, which is left out, narrows the least direct gap by 0.11 eV, and may move the onsets by as much.", "The onsets share the error of HSE06's gap. In our tests on 27 semiconductors to which it gave under 1 eV, HSE06 missed the measured gap by 0.2 eV on average.", "The remaining notes are on the crystal's structure and ground state.", "At its size, the gap in r²SCAN+rVV10 is typically 20 to 40% too narrow, by our tests, and can be under half the real one."]}, "run_times": {"this_property": ["HSE06 single point with band energies (8 atoms, 75 k-points, bands at 1 k-point): 34 s on 16 vCPUs (AMD EPYC).", "r²SCAN+rVV10 single point with independent-particle optics, 2 runs (8 atoms, 144 k-points): 26 s (1 k-point for the optics, 13 empty bands) and 3.6 min (39 empty bands) on 4 vCPUs (AMD EPYC).", "Together these used 25 vCPU-minutes."]}}